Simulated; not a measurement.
{"molecule": "HfCl3(OiPr)", "what": "The cross section and rate for the ionisation of trichloro(isopropoxo)hafnium by electrons, with its polarisability, in the gas", "formula": "C3H7Cl3HfO", "ligands": {"OiPr": "isopropoxo"}, "about": "Each species is calculated as one molecule in vacuum, in its lowest form found. Molecules are chosen to fill series, and some have never been made.", "series": ["The ions of MCl3(OiPr), in the gas", "The ions of HfCl3X, in the gas", "The ions of HfClₙ(OiPr), in the gas", "The ions of HfCl₄₋ₙ(OiPr)ₙ, in the gas"], "method": {"structure": "The lowest form found of the neutral, a singlet, from starts that the learned potential OrbMol-v2 proposed. It was relaxed in ωB97X-D3(BJ), in PySCF.", "cross_section": "The binary-encounter-Bethe (BEB) model of Kim and Rudd (Phys. Rev. A 50, 3954), a formula with no fitted constant, on the binding and kinetic energies of Hartree–Fock orbitals from PySCF 2.15.1. Those are in def2-TZVP. The level with the largest share (79%) of the orbital that ωB97X-D3(BJ)'s ion lacks is moved to ωB97M-V's vertical ionisation energy, as is any that lies above that, and the others keep Hartree–Fock's energies, which are often too deep. The rates depend strongly on those levels, so they're rougher than the peak. It's the total over all the ions that a collision gives, but leaves out excitation followed by autoionisation. Orbitals of like energies are listed together. Atoms beyond Ne have that basis uncontracted, and SBKJC core potentials, after Huo and Kim (Chem. Phys. Lett. 319, 576). Ionisation from those cores is left out.", "on_G₀W₀'s_levels": "The same sum, on ωB97X-D3(BJ)'s orbitals in that basis, with their binding energies from PySCF's G₀W₀ (density-fitted, by analytic continuation), and with no level moved. Each estimates a band of the photoelectron spectrum, without spin–orbit coupling, though beyond about 20 eV a real band often breaks up into satellites. Levels that DFT puts deeper than 40 eV only keep DFT's energies, and are marked so. A level's make-up is Löwdin's, in the free atoms' orbitals.", "dipole_and_polarisability": "ωB97M-V without its VV10 term, in PySCF, with all electrons in x2c-TZVPPall and diffuse functions. The polarisability is the electronic part alone, from the dipole in small static fields."}, "checks_against_measurements": ["On 1 measured peak cross section of a transition metal's compound, BEB on Hartree–Fock's levels is off by 0.30 Å² (2.0%), but that is too few to judge. BEB on G₀W₀'s levels is off by 9.7%.", "The rates, and the cross sections away from the peak, aren't checked.", "On 23 measured first photoelectron bands of transition metals' compounds (mostly closed shells), G₀W₀ is off by a mean of 0.25 eV (2.6%) and at most 0.7 eV, which passes the limit of 5% that was set beforehand. Their deeper levels aren't checked.", "On 16 measured polarisabilities (of hydrides, halides, three metallocenes and OsO4), ωB97M-V is off by a mean of 0.31 Å³ (3.6%), which passes the limit of 6% that was set beforehand, as do its trends. It had no case like this one, so this counts as unchecked."], "vertical_ionisation_energy_eV": {"ωB97M-V": 10.96, "PBE0-D3(BJ)": 10.52, "r²SCAN-D4": 10.15, "B2GP-PLYP-D3(BJ)": 11.11}, "Hartree–Fock_orbitals_[binding_eV,kinetic_eV,electrons]": [[12.4, 36.0, 4, "moved to the ionisation energy"], [12.5, 23.5, 2], [13.0, 29.6, 4], [13.2, 22.0, 2], [13.5, 24.2, 4], [14.0, 26.2, 4], [14.5, 33.6, 2], [14.6, 25.1, 2], [14.9, 34.8, 2], [15.2, 27.5, 2], [15.4, 37.3, 2], [17.1, 38.4, 2], [17.5, 36.4, 2], [18.7, 36.9, 2], [22.3, 41.9, 2], [26.0, 35.2, 2], [28.7, 41.5, 2], [29.2, 15.8, 6], [36.5, 70.1, 2], [46.9, 43.1, 6], [83.5, 33.2, 2], [306.4, 435.9, 6], [560.0, 794.4, 2]], "BEB_cross_section_Å²": {"12 eV": 0.206, "15 eV": 1.89, "20 eV": 6.9, "30 eV": 13.9, "50 eV": 19.9, "70 eV": 21.4, "100 eV": 20.9, "200 eV": 16.7, "500 eV": 9.82, "1000 eV": 5.95}, "its_peak": {"eV": 76, "Å²": 21.4}, "BEB_rate_coefficient_for_Maxwellian_electrons_m³_per_s": {"kT = 2 eV": {"value": 2.7e-16, "with_the_methods'_highest_and_lowest_ionisation_energies": [2.6e-16, 3.5e-16]}, "kT = 3 eV": {"value": 2.9e-15, "with_the_methods'_highest_and_lowest_ionisation_energies": [2.8e-15, 3.4e-15]}, "kT = 5 eV": {"value": 2.3e-14, "with_the_methods'_highest_and_lowest_ionisation_energies": [2.3e-14, 2.5e-14]}, "kT = 10 eV": {"value": 1.4e-13, "with_the_methods'_highest_and_lowest_ionisation_energies": [1.3e-13, 1.4e-13]}}, "on_G₀W₀'s_levels": {"G₀W₀_levels_[binding_eV,kinetic_eV,electrons,make-up]": [[11.4, 41.7, 4, "43% Cl 3p, 34% O 2p"], [11.7, 23.8, 2, "100% Cl 3p"], [12.1, 28.2, 4, "72% Cl 3p"], [12.3, 22.3, 2, "93% Cl 3p"], [12.6, 24.2, 4, "70% Cl 3p"], [13.0, 26.6, 4, "76% Cl 3p"], [13.6, 27.5, 2, "64% Cl 3p"], [13.6, 33.6, 4, "34% C 2p, 25% H 1s"], [14.3, 36.8, 2, "43% C 2p, 25% H 1s"], [14.4, 28.0, 2, "59% C 2p, 36% H 1s"], [15.5, 36.6, 2, "52% C 2p, 27% O 2p"], [16.2, 35.4, 2, "57% C 2p"], [17.1, 37.3, 2, "46% C 2p, 28% O 2p"], [20.1, 43.4, 2, "25% C 2s, 25% H 1s"], [23.1, 36.1, 2, "48% C 2s, 32% H 1s"], [24.5, 15.8, 6, "89% Cl 3s"], [25.0, 43.4, 2, "50% C 2s, 21% H 1s"], [30.9, 70.0, 2, "60% O 2s"], [42.6, 43.0, 6, "97% Hf 5p", "DFT's"], [74.7, 33.6, 2, "98% Hf 5s", "DFT's"], [280.5, 435.5, 6, "99% C 1s", "DFT's"], [523.8, 793.8, 2, "100% O 1s", "DFT's"]], "BEB_cross_section_Å²": {"12 eV": 0.142, "15 eV": 2.83, "20 eV": 8.55, "30 eV": 16.4, "50 eV": 22.7, "70 eV": 24.1, "100 eV": 23.4, "200 eV": 18.4, "500 eV": 10.8, "1000 eV": 6.5}, "its_peak": {"eV": 73, "Å²": 24.1}, "BEB_rate_coefficient_for_Maxwellian_electrons_m³_per_s": {"kT = 2 eV": 3.6e-16, "kT = 3 eV": 3.8e-15, "kT = 5 eV": 2.9e-14, "kT = 10 eV": 1.6e-13}, "agreement": "Its first level, at 11.35 eV, is 3% above ωB97M-V's vertical ionisation energy without its spin–orbit shift. Its peak is 12% above that on Hartree–Fock's levels, and its rate at kT = 3 eV is 30% above theirs."}, "in_ωB97M-V": {"dipole_moment_D": 3.67, "mean_polarisability_Å³": 18.2}, "atoms_in_ωB97X-D3(BJ)_Å": "Hf 0.000 0.000 0.000; Cl 2.106 0.762 0.685; Cl 0.000 -0.450 -2.297; Cl -1.653 1.576 0.514; C -0.420 -3.957 0.556; C -0.778 -2.821 1.502; C -2.261 -2.763 1.839; O -0.389 -1.587 0.909; H 0.657 -3.949 0.329; H -0.672 -4.928 1.010; H -0.977 -3.858 -0.389; H -0.193 -2.918 2.433; H -2.574 -3.685 2.352; H -2.858 -2.656 0.919; H -2.478 -1.908 2.497", "run_times": ["ωB97X-D3(BJ) relaxations of a neutral species, with its vibrations, and its single points in four functionals and with spin–orbit coupling, and its ions at that structure, its Hartree–Fock orbitals and its dipole in small fields, in PySCF (15 atoms): 1,538 s on 8 vCPUs (AMD EPYC).", "ωB97X-D3(BJ) single points of a neutral and its cation, with the neutral's Hartree–Fock orbitals and G0W0 levels, in PySCF (15 atoms): 171 s on 8 vCPUs (AMD EPYC)."]}